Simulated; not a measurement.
{"material": "amorphous SiO₂/largely crystalline HfO₂ with an oxide layer of 75% Ce and 25% Gd", "family": "dipole layers between amorphous silica and largely crystalline hafnia", "design": {"dopant": "Ce", "codopant": "Gd", "share": 25}, "added_cations_1e14_per_cm2": {"Ce": 5.44, "Gd": 1.81}, "method": "Learned potentials made this structure. NEP89 quenched the two films, and PET-MAD relaxed them, and then, with every mass set to 25 u, melted the middle of the stack at 5000 K, held it at 3200 K for 4.5 ps, cooled it to 1400 K in 9 ps and then to 100 K, and relaxed it. r²SCAN in VASP at 420 eV (PAW, Γ point, dipole correction) then relaxed it for up to 12 steps, towards 0.12 eV/Å. Atoms tagged 0 stayed where the potentials put them, and those tagged 2 moved as one body. A threshold shift is the vacuum step of a blank, which is the same stack with a layer of HfO₂, less this stack's. The learned potential is poor for open 4f shells, so it melted Y in place of Gd, and only the DFT relaxation tells the two apart. There Gd is trivalent, with its 4f electrons held in the core, so their levels are left out of the gap. Our DFT code has no PAW file of Eu, Gd or Yb with 4f in the core, so VASP calculated these cells. The undoped ones are our DFT code's.", "check_against_measurements": "This method missed its check: for six elements, differences between mean shifts were 0.32 V off, where 0.25 was allowed and predicting no change gives 0.44. That supports a large change's direction, and not its size. The other quantities are unchecked. No measured shift was compared for Ce. Measured with Gd alone, in other stacks: about −0.35 V from a cap of unknown dose, though +0.11 V without the gate's silicon overlayer (Caraveo-Frescas et al., Applied Physics Letters, 2012).", "limits": "There is no silicon channel, gate metal or fixed charge, and the layer was put at the interface by hand. The potentials have no explicit long-range electrostatics. PET-MAD's energies favour large dipoles more than r²SCAN's do, so it probably exaggerates differences between layers. The slab's free faces can set its gap. The melt's height is fixed by an assumed volume for each oxide, which the added thickness mostly repeats.", "note": "This is one small glass. Its step scatters from glass to glass by 0.6 to 1.2 V, depending on the layer, so only the mean of many is a prediction. A state's shares are of its weight inside VASP's PAW spheres, and another division would give other shares.", "zero_of_the_shifts": "The blank only adds HfO₂ to HfO₂, which should shift nothing, yet its vacuum step lies 0.26 ± 0.05 V from that of the stack with no layer, for an unknown cause. So the zero of these shifts is unsure by about that much, and those from the blank were mostly more negative than the measured ones.", "threshold_shift_of_all_cells_V": {"mean": -0.508, "standard_error": 0.065, "cells": 121, "mean_from_the_stack_with_no_layer": -0.233}, "r2SCAN": {"vacuum_step_hafnia_less_silica_eV": -1.232, "slab_gap_eV": 1.361, "highest_filled_state_shares": {"Si": 0.0, "O": 0.84, "Hf": 0.03, "Ce": 0.11, "Gd": 0.02}, "lowest_empty_state_shares": {"Si": 0.0, "O": 0.01, "Hf": 0.0, "Ce": 0.99, "Gd": 0.0}, "threshold_shift_V": -0.743, "largest_force_left_eV_per_angstrom": 0.128, "dopants": {"Ce": {"effective_coordination_number": 6.15, "oxygen_bond_angstrom": 2.273, "share_of_its_oxygens_on_Si": 0.29, "share_of_its_oxygens_on_Hf": 0.75}, "Gd": {"effective_coordination_number": 6.32, "oxygen_bond_angstrom": 2.31, "share_of_its_oxygens_on_Si": 0.5, "share_of_its_oxygens_on_Hf": 0.58}}, "Si_O_Si_bridges": 43, "oxygens_on_one_Si": 11, "O_O_bonds": 0}, "structure_from_the_learned_potentials": {"cell_angstrom": [10.5, 10.5, 29.0], "elements": "Si Si O O O Si O Si Si O O Si O O Si O O O O O O Si O O Si Si Si Si O O O Si O O O O Si O Si O O O O O Si O O O Si O O Si O Si O O Si O O O Si O Si O O O O O Si O Si O O O O Hf O Hf O Hf O O Hf O Hf Hf O O Hf O O O Hf O Hf O Hf O O O Hf O Hf O Hf Hf O Hf O O O O O O O O O O O O Hf O O O O Hf Hf O O Hf O O O Hf Hf Hf O Hf O O Hf O O O O O Ce O Ce Gd Ce Gd O Ce O O Ce O O O O Ce O O O O O", "tags": "01101100010001111011011010111101100111011111110010010011101000001100010021211111222212222112121221111122111221211121212122121212122221222111221111111111111111111111111", "positions_angstrom": [[5.265, 9.789, 6.108], [7.627, 5.719, 9.16], [7.194, 3.514, 14.697], [4.364, 3.748, 6.513], [8.65, 5.102, 10.259], [5.454, 3.106, 14.845], [2.082, 4.79, 7.164], [4.171, 7.804, 8.122], [0.012, 1.104, 6.835], [4.46, 9.966, 11.389], [4.382, 6.175, 7.841], [0.307, 8.926, 5.844], [2.952, 1.602, 7.318], [8.403, 0.332, 10.353], [9.054, 9.436, 10.782], [1.207, 7.116, 16.253], [1.34, 5.99, 13.734], [5.263, 8.869, 7.486], [9.659, 2.644, 10.43], [0.609, 8.92, 13.894], [6.665, 4.502, 8.634], [4.214, 8.338, 11.346], [1.8, 2.939, 9.054], [0.81, 10.486, 5.947], [0.704, 10.178, 12.825], [8.231, 9.89, 6.081], [1.485, 4.73, 12.761], [7.056, 7.32, 11.584], [5.568, 7.71, 12.005], [10.47, 9.743, 11.472], [0.596, 0.721, 8.334], [8.348, 1.837, 10.963], [1.191, 3.438, 13.83], [3.448, 6.298, 5.473], [4.139, 8.991, 5.182], [8.037, 8.675, 11.818], [3.322, 0.59, 11.38], [5.226, 3.724, 13.315], [2.056, 1.378, 8.651], [3.058, 7.938, 12.362], [9.352, 8.362, 9.626], [7.03, 2.497, 10.361], [6.877, 6.86, 10.037], [2.972, 4.501, 12.196], [9.991, 4.215, 10.227], [3.891, 2.023, 11.796], [1.498, 8.148, 5.053], [10.365, 4.466, 8.64], [2.085, 2.962, 15.159], [6.758, 9.815, 5.422], [2.825, 8.132, 7.263], [5.972, 3.358, 9.549], [8.307, 6.558, 7.933], [2.994, 7.885, 5.656], [4.045, 7.975, 9.733], [2.725, 0.599, 9.868], [4.286, 3.575, 12.02], [8.932, 0.849, 6.472], [9.066, 9.162, 15.838], [9.318, 9.075, 5.155], [3.603, 5.219, 6.733], [0.397, 2.699, 6.725], [4.455, 2.186, 7.12], [5.073, 0.924, 6.283], [4.99, 4.054, 10.632], [0.446, 4.651, 11.488], [5.297, 2.321, 8.519], [10.45, 8.149, 7.262], [1.056, 3.74, 7.834], [9.15, 1.287, 15.854], [9.045, 8.014, 8.092], [8.076, 9.159, 7.514], [1.999, 5.64, 23.887], [3.501, 9.938, 18.141], [8.995, 5.64, 23.884], [0.221, 5.377, 16.254], [8.296, 1.94, 12.563], [3.852, 5.809, 19.91], [9.021, 4.436, 20.215], [7.19, 0.592, 19.777], [8.988, 2.83, 23.944], [1.994, 0.389, 23.893], [0.246, 1.681, 23.522], [0.25, 0.428, 21.938], [9.014, 3.14, 18.512], [9.001, 9.519, 22.424], [9.0, 0.391, 23.895], [0.245, 3.154, 22.135], [3.747, 6.93, 23.52], [3.709, 2.027, 17.946], [8.927, 1.699, 19.953], [5.496, 8.079, 23.947], [7.151, 5.875, 19.795], [5.492, 0.389, 23.88], [2.061, 8.386, 17.67], [7.254, 0.422, 21.937], [1.998, 4.267, 22.416], [9.229, 6.482, 17.026], [0.329, 4.68, 18.293], [0.297, 2.127, 18.322], [5.429, 3.245, 18.419], [1.956, 4.732, 20.255], [8.992, 4.265, 22.418], [7.233, 5.676, 21.938], [0.084, 5.87, 19.896], [3.682, 0.6, 19.801], [3.799, 7.678, 16.596], [5.49, 4.269, 22.42], [1.999, 2.832, 23.944], [0.605, 7.48, 18.882], [1.997, 8.082, 23.946], [9.127, 9.737, 20.183], [1.946, 9.882, 20.297], [5.44, 9.795, 20.221], [7.251, 8.4, 22.135], [2.158, 9.566, 15.821], [5.492, 5.637, 23.898], [5.459, 3.916, 16.321], [3.735, 0.42, 21.932], [0.388, 9.921, 17.847], [5.497, 9.511, 22.417], [5.489, 2.83, 23.944], [3.178, 7.417, 19.065], [3.748, 8.396, 22.127], [5.693, 1.496, 15.141], [3.742, 1.68, 23.514], [2.014, 3.332, 18.545], [3.744, 3.144, 22.119], [5.511, 6.981, 20.039], [7.246, 6.929, 23.522], [0.25, 8.4, 22.125], [0.251, 5.677, 21.933], [7.239, 3.15, 22.125], [0.305, 0.571, 19.747], [0.25, 6.933, 23.516], [1.998, 9.518, 22.418], [3.751, 5.673, 21.936], [0.237, 10.381, 15.648], [5.461, 1.781, 19.853], [5.533, 4.435, 20.25], [7.242, 1.683, 23.516], [9.002, 8.08, 23.947], [3.649, 2.718, 14.922], [7.224, 4.418, 18.337], [7.22, 1.901, 17.998], [6.975, 6.993, 17.988], [5.216, 8.354, 18.118], [9.19, 3.804, 16.533], [8.99, 7.41, 14.048], [2.537, 7.712, 14.478], [7.27, 0.286, 16.18], [3.724, 0.646, 16.161], [9.413, 5.354, 14.643], [9.145, 2.857, 14.284], [7.261, 7.12, 15.071], [7.834, 6.334, 12.568], [9.096, 8.341, 18.241], [8.842, 6.969, 19.983], [2.184, 0.209, 12.477], [3.766, 4.51, 18.405], [10.461, 0.774, 13.739], [7.382, 5.336, 16.209], [1.82, 4.023, 16.36], [1.572, 1.545, 15.726], [5.495, 9.738, 16.309], [2.097, 1.92, 20.01], [7.296, 9.753, 18.226]]}, "structure_after_r2SCAN": {"cell_angstrom": [10.5, 10.5, 29.0], "elements": "Si Si O O O Si O Si Si O O Si O O Si O O O O O O Si O O Si Si Si Si O O O Si O O O O Si O Si O O O O O Si O O O Si O O Si O Si O O Si O O O Si O Si O O O O O Si O Si O O O O Hf O Hf O Hf O O Hf O Hf Hf O O Hf O O O Hf O Hf O Hf O O O Hf O Hf O Hf Hf O Hf O O O O O O O O O O O O Hf O O O O Hf Hf O O Hf O O O Hf Hf Hf O Hf O O Hf O O O O O Ce O Ce Gd Ce Gd O Ce O O Ce O O O O Ce O O O O O", "tags": "01101100010001111011011010111101100111011111110010010011101000001100010021211111222212222112121221111122111221211121212122121212122221222111221111111111111111111111111", "positions_angstrom": [[5.265, 9.789, 6.108], [7.596, 5.739, 9.141], [7.097, 3.244, 14.607], [4.364, 3.748, 6.513], [8.618, 5.126, 10.236], [5.345, 2.904, 14.692], [2.082, 4.79, 7.164], [4.171, 7.804, 8.122], [0.012, 1.104, 6.835], [4.392, 9.919, 11.437], [4.382, 6.175, 7.841], [0.307, 8.926, 5.844], [2.952, 1.602, 7.318], [8.34, 0.324, 10.196], [8.969, 9.443, 10.718], [1.036, 6.988, 16.16], [1.277, 5.753, 13.836], [5.263, 8.869, 7.486], [9.594, 2.65, 10.449], [0.52, 8.786, 13.756], [6.665, 4.502, 8.634], [4.138, 8.294, 11.329], [1.799, 2.936, 9.06], [0.81, 10.486, 5.947], [0.629, 10.088, 12.755], [8.231, 9.89, 6.081], [1.407, 4.601, 12.719], [6.98, 7.344, 11.519], [5.49, 7.667, 11.988], [10.388, 9.772, 11.384], [0.596, 0.721, 8.334], [8.282, 1.788, 10.9], [1.106, 3.224, 13.65], [3.448, 6.298, 5.473], [4.139, 8.991, 5.182], [7.928, 8.716, 11.754], [3.266, 0.554, 11.373], [5.155, 3.7, 13.245], [2.056, 1.378, 8.651], [2.948, 7.852, 12.279], [9.318, 8.317, 9.633], [6.977, 2.534, 10.391], [6.804, 6.884, 9.974], [2.896, 4.462, 12.142], [9.935, 4.215, 10.203], [3.836, 1.994, 11.755], [1.498, 8.148, 5.053], [10.365, 4.466, 8.64], [1.986, 2.76, 14.99], [6.758, 9.815, 5.422], [2.825, 8.132, 7.263], [5.941, 3.377, 9.536], [8.307, 6.558, 7.933], [2.994, 7.885, 5.656], [4.012, 7.984, 9.717], [2.714, 0.564, 9.85], [4.214, 3.551, 11.948], [8.932, 0.849, 6.472], [8.945, 8.999, 15.642], [9.318, 9.075, 5.155], [3.603, 5.219, 6.733], [0.397, 2.699, 6.725], [4.455, 2.186, 7.12], [5.073, 0.924, 6.283], [4.912, 4.065, 10.576], [0.383, 4.662, 11.459], [5.297, 2.321, 8.519], [10.45, 8.149, 7.262], [1.056, 3.74, 7.834], [9.032, 1.103, 15.828], [9.045, 8.014, 8.092], [8.076, 9.159, 7.514], [1.831, 5.378, 23.646], [3.383, 9.72, 17.96], [8.827, 5.378, 23.643], [0.15, 5.216, 16.024], [8.21, 1.72, 12.498], [3.687, 5.56, 19.686], [8.888, 4.157, 19.975], [7.022, 0.338, 19.559], [8.82, 2.568, 23.702], [1.826, 0.127, 23.652], [0.078, 1.419, 23.28], [0.082, 0.166, 21.696], [8.835, 2.874, 18.279], [8.833, 9.256, 22.183], [8.832, 0.129, 23.654], [0.077, 2.892, 21.894], [3.579, 6.667, 23.278], [3.558, 1.803, 17.775], [8.752, 1.434, 19.707], [5.328, 7.817, 23.705], [6.994, 5.609, 19.578], [5.324, 0.127, 23.639], [1.899, 8.213, 17.601], [7.086, 0.16, 21.696], [1.83, 4.005, 22.175], [9.095, 6.314, 16.706], [0.224, 4.509, 18.046], [0.14, 1.932, 18.144], [5.27, 3.005, 18.233], [1.795, 4.468, 20.032], [8.824, 4.003, 22.176], [7.065, 5.414, 21.696], [-0.071, 5.617, 19.671], [3.522, 0.385, 19.594], [3.645, 7.463, 16.459], [5.322, 4.007, 22.179], [1.831, 2.569, 23.703], [0.427, 7.272, 18.737], [1.829, 7.82, 23.704], [8.948, 9.483, 19.977], [1.779, 9.623, 20.042], [5.293, 9.538, 19.998], [7.083, 8.138, 21.893], [2.004, 9.383, 15.731], [5.324, 5.375, 23.657], [5.312, 3.691, 16.167], [3.567, 0.158, 21.691], [0.216, 9.73, 17.691], [5.33, 9.249, 22.175], [5.321, 2.568, 23.703], [3.01, 7.182, 18.911], [3.58, 8.134, 21.886], [5.561, 1.28, 14.907], [3.574, 1.418, 23.272], [1.85, 3.116, 18.339], [3.576, 2.882, 21.878], [5.352, 6.705, 19.802], [7.078, 6.667, 23.28], [0.082, 8.138, 21.883], [0.083, 5.415, 21.691], [7.071, 2.888, 21.884], [0.147, 0.352, 19.541], [0.082, 6.671, 23.274], [1.83, 9.255, 22.177], [3.583, 5.411, 21.694], [0.115, 10.22, 15.564], [5.302, 1.528, 19.653], [5.368, 4.176, 20.028], [7.074, 1.421, 23.274], [8.834, 7.817, 23.706], [3.539, 2.527, 14.716], [7.081, 4.161, 18.13], [7.026, 1.661, 17.79], [6.841, 6.722, 17.787], [5.094, 8.125, 17.944], [9.099, 3.64, 16.35], [8.918, 7.263, 14.003], [2.488, 7.551, 14.431], [7.132, 0.065, 15.947], [3.612, 0.424, 15.965], [9.327, 5.114, 14.416], [9.085, 2.671, 14.188], [7.123, 6.953, 14.919], [7.789, 6.325, 12.439], [8.927, 8.099, 18.046], [8.68, 6.679, 19.747], [2.101, 0.182, 12.449], [3.608, 4.273, 18.192], [10.342, 0.642, 13.689], [7.25, 5.126, 16.034], [1.707, 3.831, 16.171], [1.443, 1.372, 15.593], [5.372, 9.501, 16.085], [1.93, 1.671, 19.791], [7.153, 9.523, 18.002]]}, "run_times": ["melt and quench of 2 cells with the learned potential PET-MAD, 64 runs (167 atoms): 2,707 to 6,148 s each on 4 vCPUs (AMD EPYC, Intel Xeon).", "r²SCAN relaxation in VASP, 127 runs (167 atoms): 1,610 to 22,745 s each on 16 vCPUs (AMD EPYC, Intel Xeon).", "HSE06 single point in VASP, 4 runs (167 atoms): 1,684 to 2,945 s each on 16 vCPUs (AMD EPYC, Intel Xeon).", "r²SCAN relaxation in VASP, with no result as it passed its time limit: 24,004 s on 16 vCPUs (Intel Xeon)."]}